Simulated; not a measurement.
{"formula": "Ta9VO25", "space_group": "I-4", "property": "vacancy", "of": {"defect": "V vacancy", "charge": 0}, "method": {"name": "r²SCAN supercell, relaxed in a fixed cell", "program": "our DFT code", "known_error": "In 25 pure metals the vacancy's energy was 0.3 eV from the measured one on average and up to 1.1 eV off, and five vacancies other than O's in compounds with a gap were 0.2 to 1.1 eV too low; no alloy or metallic compound was checked, and of magnetic compounds only two oxides, whose O vacancies were 0.3 and 0.9 eV too high."}, "notes": ["It is in a supercell of 105 atoms that repeats every 11.5 Å.", "In the compound the chemical potential of V is at most its element's, and wherever it is lower, the vacancy costs less by as much.", "Only the neutral defect was calculated, though in a crystal with a gap a charged one may cost less.", "The values leave out spin–orbit coupling.", "The remaining notes are on the crystal's structure and ground state.", "In our tests on thirteen oxides of pentavalent V, the gap in r²SCAN was from 13% narrower than the measured one to 30% wider, and more often wider."], "caution": "Some of these results are doubtful; see the notes after them.", "structure": {"cell": {"a": 15.734, "c": 3.828}, "sites": [["Ta", "2a", 0, 0, 0], ["Ta", "8g", 0.1033, 0.2201, 0.9984], ["Ta", "8g", 0.1184, 0.6764, 0.997], ["V", "2c", 0, 0.5, 0.25], ["O", "2b", 0, 0, 0.5], ["O", "8g", 0.0114, 0.7211, 0.9954], ["O", "8g", 0.052, 0.1157, 0], ["O", "8g", 0.0563, 0.4275, 0.4885], ["O", "8g", 0.1128, 0.2524, 0.4975], ["O", "8g", 0.1475, 0.6585, 0.5024], ["O", "8g", 0.1767, 0.7833, 0.0066]], "relaxed_in": "r²SCAN", "starting_structure": "a calculated one from the Materials Project"}, "values": {"formation_energy_with_its_atom_put_in_its_element_eV": 13.13, "the_same_with_no_atom_moved_eV": 17.13, "element_as": "bcc V (space group Im-3m)", "change_of_net_moment_muB": 1.0, "is_lower_by_another_search": true}, "ground_state": {"method": "r²SCAN", "program": "our DFT code", "energy_above_hull_meV_per_atom": 0, "magnetic_order": "none"}, "notes_on_the_results": {"notes": ["Relaxing moves the nearest atoms: 4 O by between 0.98 Å inwards and 0.23 Å outwards. That counts only the distance from the site, and the whole move is up to 1.44 Å. The distances that shorten by 0.4 Å or more, to under 3.6 Å, are 1 O–O from 2.74 to 1.24 Å, 1 O–O from 2.74 to 1.51 Å, 1 O–Ta from 3.71 to 3.02 Å, 1 O–O from 2.89 to 2.29 Å, 1 O–O from 3.83 to 2.81 Å and 1 O–O from 4.80 to 3.41 Å.", "The crystal's gap in r²SCAN is 3.03 eV, and the vacancy leaves 2.0 electrons in it, about 0.3 eV above the valence band, and 1.0 electrons in it, about 0.8 eV above the valence band. Its empty levels lie down to about 0.1 eV under the conduction band, and further filled levels lie up to about 0.2 eV above the valence band.", "A learned potential (PET-OMat) gave DFT its first guess. It also pushed the atoms around this vacancy to look for other minima, and the lowest that it reached in that way led DFT to the form that counts. Such a search can miss a still lower one. Four further starting structures for DFT had a new bond or two between the vacancy's anions. Those gave no clearly lower form. Also relaxed: the same site from a starting structure with bonded anions, 0.72 eV higher (its largest move is O's 1.25 Å, its shortest new contact is O–O at 1.18 Å and its highest filled level lies about 0.6 eV above the valence band); the same site from a starting structure with bonded anions, 3.62 eV higher (its largest move is O's 1.02 Å, its shortest new contact is O–O at 1.37 Å and its highest filled level lies about 2.3 eV above the valence band); the same site from the undistorted crystal, 3.90 eV higher (its largest move is O's 0.17 Å and its highest filled level lies about 0.5 eV above the valence band).", "Our separate study of its charges, by VASP in the same functional, gave the neutral vacancy 12.73 eV against its element. So a lower form may have been missed here, though that study's supercell and single k-point may account for a few tenths of an eV."]}, "run_times": {"this_property": ["The learned potential PET-OMat, relaxations of a supercell with a vacancy (104 atoms, 1 defect position): 1.9 min on 16 vCPUs (AMD EPYC).", "Our DFT code, r²SCAN relaxation in a fixed cell, 13 runs (4 k-points): from 55 s (104 atoms, 9 steps) to 3.0 min (104 atoms, spin-polarised, 16 steps) on 16 vCPUs (AMD EPYC), summing to 21 min.", "Our DFT code, r²SCAN single point, 15 runs: from 15 s (35 atoms, 81 k-points) to 3.0 min (104 atoms, 3×3×3 k-mesh, spin-polarised) on 16 vCPUs (AMD EPYC), summing to 17 min.", "Together these used 11 vCPU-hours.", "Its runs, timed or not, include those on the perfect crystal, but not any shared ones behind its element's energy."]}}